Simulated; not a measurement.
{"formula": "Sr2GeSe4", "space_group": "P2_1", "property": "piezoelectric response", "method": {"name": "r²SCAN+rVV10, from the Berry phases and stresses of strained cells, the Born charges and the vibrations at Γ, at 0 K, with the response to a field in r²SCAN", "program": "dft", "known_error": "In our tests of r²SCAN on three crystals like wurtzite, d₃₃ was 2 to 20% from the measured one, and a soft crystal's coefficients, or those whose electrons' and atoms' parts largely cancel, can be much further off."}, "notes": ["The coefficients are the independent ones of one domain, in Voigt's notation, with x along a and y in the plane of a and b. e is for a held strain, and d for a free crystal. Both change sign in the inverted crystal.", "The remaining notes are on the crystal's structure and ground state.", "The gap in r²SCAN+rVV10 is typically 20 to 30% too narrow, by our tests."], "values": {"largest_longitudinal_e_C_per_m2": 0.77, "largest_longitudinal_d_pC_per_N": 18.0, "largest_shear_d_pC_per_N": 17.3, "size_of_hydrostatic_d_pC_per_N": 10.3, "largest_longitudinal_g_mV_m_per_N": 141, "largest_thickness_coupling_k2_percent": 9.3, "largest_shear_thickness_coupling_k2_percent": 4.8, "largest_clamped_film_e31f_C_per_m2": 0.33, "largest_harvesting_figure_GPa": 0.87, "e_C_per_m2": {"e14": 0.0, "e16": 0.06, "e21": 0.06, "e22": 0.77, "e23": -0.02, "e25": -0.03, "e34": 0.05, "e36": 0.02}, "d_pC_per_N": {"d14": 0.0, "d16": 3.6, "d21": -3.8, "d22": 18.0, "d23": -3.9, "d25": -3.2, "d34": 2.7, "d36": 1.1}, "elastic_constants_GPa": {"C11": 62.8, "C12": 20.1, "C13": 23.7, "C22": 51.6, "C23": 18.3, "C33": 64.3, "C44": 18.9, "C55": 23.0, "C66": 16.2, "C15": -9.2, "C25": 1.7, "C35": 4.6, "C46": -0.6}}, "structure": {"cell": {"a": 6.966, "b": 7.119, "c": 8.424, "beta": 107.99}, "sites": [["Sr", "2a", 0.2237, 0, 0.0549], ["Sr", "2a", 0.2555, 0.0113, 0.5646], ["Ge", "2a", 0.2275, 0.4688, 0.8034], ["Se", "2a", 0.0204, 0.7307, 0.2648], ["Se", "2a", 0.0243, 0.739, 0.7488], ["Se", "2a", 0.4112, 0.4251, 0.0855], ["Se", "2a", 0.4198, 0.4398, 0.6189]], "relaxed_in": "r²SCAN+rVV10", "starting_structure": "a calculated one from the Open Quantum Materials Database"}, "ground_state": {"method": "r²SCAN+rVV10", "program": "dft", "energy_above_hull_meV_per_atom": 7, "magnetic_order": "none"}, "notes_on_the_results": {"notes": ["The longitudinal e is largest in size along b, at +0.77 C/m². Of that, −0.14 comes from the electrons with the atoms held, and +0.91 from the atoms' shifts.", "A plate's most nearly longitudinal thickness vibration has a coupling k² of up to 9.3%, with the plate's normal along b. Along it, the static permittivity with the cell held is 12.8, and the stiffness against stretching is 52 GPa. A shear thickness vibration's k² is up to 4.8%, with the normal along (x, y, z) = (0.17, 0.78, 0.60). Its motion is along (x, y, z) = (0.17, −0.67, 0.72), with an e of 0.33 C/m² in size and a stiffness at zero field of 20.0 GPa. The static permittivity along that normal is 11.9.", "In a film that its substrate holds in the plane, the transverse coefficient e₃₁,f, which is the charge on its faces for a stretch in the plane, is up to 0.33 C/m² in size, with the film's normal along b. With that normal, e₃₁,f is −0.33 C/m² for a stretch along (x, y, z) = (0.51, 0.00, 0.86), against −0.21 for one across that. Of the −0.33, +0.14 comes from the electrons with the atoms held, and −0.47 from the atoms' shifts. The harvesting figure e₃₁,f²/ε is up to 0.87 GPa, with the normal along b, where the film's relative permittivity is 14.1.", "In size, the largest longitudinal d is 18.0 pC/N, along b. The largest voltage coefficient g of a plate with electrodes on its faces, which is d over the free crystal's permittivity, both along its normal, is 141 mV m/N, along b. The largest shear coefficient of any cut is 17.3 pC/N in size, with the field along (x, y, z) = (0.41, 0.80, 0.44), and the shear in a plane that contains the field. The hydrostatic coefficient, which is the polarisation that an equal pressure on all sides gives, is 10.3 pC/N in size. For a field along the polar axis, in whichever sense gives the larger result, the least of the three principal strain coefficients is −5.4 pC/N.", "The remaining notes are on the crystal's structure and ground state.", "The crystal lies 7 meV per atom above another structure of this formula, a measured one (COD 1536638) in space group Ama2."]}, "run_times": {"this_property": ["r²SCAN+rVV10 finite-difference Γ-point phonons with their ground state (14 atoms, 40 k-points): 5.2 min on 16 vCPUs (Intel Xeon).", "r²SCAN DFPT permittivity and Born charges with their ground state (14 atoms, 40 k-points, further k-points of its own for the field's response): 54 s on 16 vCPUs (AMD EPYC).", "r²SCAN+rVV10 single point with Berry-phase polarisation, 5 runs (14 atoms, 48 k-points): 37 to 38 s each on 4 vCPUs (Intel Xeon), summing to 3.1 min.", "r²SCAN+rVV10 single point with Berry-phase polarisation, 4 runs (14 atoms, 48 k-points): 8 to 18 s each on 16 vCPUs, summing to 54 s.", "Together these used 2.1 vCPU-hours."]}}